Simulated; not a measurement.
{"series": "Wet etching by peracetic acid, as an oxidant, with 3 further water molecules: SiH₂(OH) bound to a larger piece of Si or SiGe", "what_changes": "the group that leaves", "about": "These values are gathered from the members' own records, and the series may have further members that aren't given here. A pair of members is compared in the methods that have both. The methods disagree on it if two put it in opposite orders, each by more than any stated margin, and it's otherwise too close to tell if one is within that margin. Signs are counted likewise. A percentage is null where the mean size is within the margin. Agreement between methods doesn't show that they're right.", "quantities": [{"quantity": "the free-energy barrier at 25 °C, in kJ/mol, as the largest rise from the separate reactants, their complex or an intermediate", "methods_and_checks": ["Each cluster is a free molecule, whose name gives the bond that breaks after a dash, or as atoms 1 and 2 of its SMILES, and one step's rate isn't a film's etch rate. The functionals' values are def2-TZVPD single points by PySCF 2.15.1, in SMD water unless another continuum is named, on B3LYP-D4's structures, which a learned potential proposed, and with B3LYP-D4's vibrations. Any CCSD(T) is Psi4 1.11's DLPNO, with MP2's correction to the basis limit and ωB97M-V's solvation. The separate reactants are the cluster alone, and the etchant with its waters, each at 1 mol/L but for water, which is pure. Every method's barrier is along the path whose top is the lowest found by ωB97M-V, though it may start from a minimum beside that path, and every method's highest free energy is on that same path, which needn't be the lowest by the other methods. These calculations missed their check against measurements. ωB97M-V's barriers are 13 kJ/mol (17%) off on average for molecules in water, and order 49 of 53 clearly different pairs rightly, but its differences are about as far off as the measured ones are large. Against films' etch rates it's 27 kJ/mol (30%) off for Si, Ge and their compounds, and 44 (54%) too low for metals' oxides. It orders only 24 of 35 clear pairs of films rightly, and wrongly makes nitride faster than silica in dilute HF, and Ge slower than Si in H₂O₂.", "In our oxidations by peroxides, ωB97M-V is on average 14 kJ/mol (about 12% of the barrier) above CCSD(T) at 100 highest saddles whose O–O is over 1.7 Å, by up to 49, but on average level with it at 292 shorter ones. So a barrier with a long O–O is probably too high, and its choice between two mechanisms with unlike O–O lengths is unreliable.", "The products' complex is the lowest oxidised form that was found, which may lie further steps beyond the last saddle."], "members": [{"member": "SiH₂(OH)–SiH₃", "note": "Oxidation in several steps.", "ωB97M-V": 84.6, "PBE0-D3(BJ)": 74.0, "r²SCAN-D4": 54.1, "LC-ωPBE-D3(BJ)": 101.8, "ωB97M-V in C-PCM": 91.7}, {"member": "SiH₂(OH)–SiH₂SiH₃", "note": "Oxidation in several steps.", "ωB97M-V": 85.3, "PBE0-D3(BJ)": 75.4, "r²SCAN-D4": 60.3, "LC-ωPBE-D3(BJ)": 103.4, "ωB97M-V in C-PCM": 92.7}, {"member": "SiH₂(OH)–SiH(SiH₃)₂", "note": "Oxidation in several steps.", "ωB97M-V": 80.7, "PBE0-D3(BJ)": 72.8, "r²SCAN-D4": 57.0, "LC-ωPBE-D3(BJ)": 99.8, "ωB97M-V in C-PCM": 89.3}, {"member": "SiH₂(OH)–Si(SiH₃)₃", "note": "Oxidation in several steps.", "ωB97M-V": 77.7, "PBE0-D3(BJ)": 67.7, "r²SCAN-D4": 53.6, "LC-ωPBE-D3(BJ)": 94.9, "ωB97M-V in C-PCM": 88.3}, {"member": "SiH₂(OH)–Si(SiH₃)₂GeH₃", "note": "Oxidation in several steps.", "ωB97M-V": 79.4, "PBE0-D3(BJ)": 81.4, "LC-ωPBE-D3(BJ)": 96.6, "ωB97M-V in C-PCM": 100.5}, {"member": "SiH₂(OH)–Si(SiH₃)(GeH₃)₂", "note": "Oxidation in several steps.", "ωB97M-V": 79.4, "PBE0-D3(BJ)": 79.7, "LC-ωPBE-D3(BJ)": 96.8, "ωB97M-V in C-PCM": 101.9}, {"member": "SiH₂(OH)–Si(GeH₃)₃", "note": "Oxidation in several steps.", "ωB97M-V": 79.7, "PBE0-D3(BJ)": 71.0, "r²SCAN-D4": 60.0, "LC-ωPBE-D3(BJ)": 96.5, "ωB97M-V in C-PCM": 92.0}, {"member": "SiH₂(OH)–Ge(SiH₃)₃", "note": "Oxidation in several steps.", "ωB97M-V": 75.6, "PBE0-D3(BJ)": 66.2, "r²SCAN-D4": 57.1, "LC-ωPBE-D3(BJ)": 91.8, "ωB97M-V in C-PCM": 85.6}, {"member": "SiH₂(OH)–Ge(GeH₃)₃", "note": "Oxidation in several steps.", "ωB97M-V": 73.6, "PBE0-D3(BJ)": 63.1, "r²SCAN-D4": 56.6, "LC-ωPBE-D3(BJ)": 93.3, "ωB97M-V in C-PCM": 90.6}]}, {"quantity": "the path's highest free energy above the separate reactants at 25 °C, in kJ/mol", "methods_and_checks": ["Each cluster is a free molecule, whose name gives the bond that breaks after a dash, or as atoms 1 and 2 of its SMILES, and one step's rate isn't a film's etch rate. The functionals' values are def2-TZVPD single points by PySCF 2.15.1, in SMD water unless another continuum is named, on B3LYP-D4's structures, which a learned potential proposed, and with B3LYP-D4's vibrations. Any CCSD(T) is Psi4 1.11's DLPNO, with MP2's correction to the basis limit and ωB97M-V's solvation. The separate reactants are the cluster alone, and the etchant with its waters, each at 1 mol/L but for water, which is pure. Every method's barrier is along the path whose top is the lowest found by ωB97M-V, though it may start from a minimum beside that path, and every method's highest free energy is on that same path, which needn't be the lowest by the other methods. These calculations missed their check against measurements. ωB97M-V's barriers are 13 kJ/mol (17%) off on average for molecules in water, and order 49 of 53 clearly different pairs rightly, but its differences are about as far off as the measured ones are large. Against films' etch rates it's 27 kJ/mol (30%) off for Si, Ge and their compounds, and 44 (54%) too low for metals' oxides. It orders only 24 of 35 clear pairs of films rightly, and wrongly makes nitride faster than silica in dilute HF, and Ge slower than Si in H₂O₂.", "In our oxidations by peroxides, ωB97M-V is on average 14 kJ/mol (about 12% of the barrier) above CCSD(T) at 100 highest saddles whose O–O is over 1.7 Å, by up to 49, but on average level with it at 292 shorter ones. So a barrier with a long O–O is probably too high, and its choice between two mechanisms with unlike O–O lengths is unreliable.", "The products' complex is the lowest oxidised form that was found, which may lie further steps beyond the last saddle."], "members": [{"member": "SiH₂(OH)–SiH₃", "ωB97M-V": 84.6, "PBE0-D3(BJ)": 74.0, "r²SCAN-D4": 54.1, "LC-ωPBE-D3(BJ)": 101.8, "ωB97M-V in C-PCM": 91.7}, {"member": "SiH₂(OH)–SiH₂SiH₃", "ωB97M-V": 85.3, "PBE0-D3(BJ)": 75.4, "r²SCAN-D4": 60.3, "LC-ωPBE-D3(BJ)": 103.4, "ωB97M-V in C-PCM": 92.7}, {"member": "SiH₂(OH)–SiH(SiH₃)₂", "ωB97M-V": 80.7, "PBE0-D3(BJ)": 72.8, "r²SCAN-D4": 57.0, "LC-ωPBE-D3(BJ)": 99.8, "ωB97M-V in C-PCM": 89.3}, {"member": "SiH₂(OH)–Si(SiH₃)₃", "ωB97M-V": 77.7, "PBE0-D3(BJ)": 67.7, "r²SCAN-D4": 53.6, "LC-ωPBE-D3(BJ)": 94.9, "ωB97M-V in C-PCM": 88.3}, {"member": "SiH₂(OH)–Si(SiH₃)₂GeH₃", "ωB97M-V": 79.4, "PBE0-D3(BJ)": 81.4, "LC-ωPBE-D3(BJ)": 96.6, "ωB97M-V in C-PCM": 100.5}, {"member": "SiH₂(OH)–Si(SiH₃)(GeH₃)₂", "ωB97M-V": 79.4, "PBE0-D3(BJ)": 79.7, "LC-ωPBE-D3(BJ)": 96.8, "ωB97M-V in C-PCM": 101.9}, {"member": "SiH₂(OH)–Si(GeH₃)₃", "ωB97M-V": 79.7, "PBE0-D3(BJ)": 71.0, "r²SCAN-D4": 60.0, "LC-ωPBE-D3(BJ)": 96.5, "ωB97M-V in C-PCM": 92.0}, {"member": "SiH₂(OH)–Ge(SiH₃)₃", "ωB97M-V": 75.6, "PBE0-D3(BJ)": 66.2, "r²SCAN-D4": 57.1, "LC-ωPBE-D3(BJ)": 91.8, "ωB97M-V in C-PCM": 85.6}, {"member": "SiH₂(OH)–Ge(GeH₃)₃", "ωB97M-V": 73.6, "PBE0-D3(BJ)": 63.1, "r²SCAN-D4": 56.6, "LC-ωPBE-D3(BJ)": 93.3, "ωB97M-V in C-PCM": 90.6}]}, {"quantity": "the free energy of the whole reaction with the neutral reagent, between separate molecules with no explicit water at 25 °C, in kJ/mol", "methods_and_checks": ["Each cluster is a free molecule, whose name gives the bond that breaks after a dash, or as atoms 1 and 2 of its SMILES, and one step's rate isn't a film's etch rate. The functionals' values are def2-TZVPD single points by PySCF 2.15.1, in SMD water unless another continuum is named, on B3LYP-D4's structures, which a learned potential proposed, and with B3LYP-D4's vibrations. Any CCSD(T) is Psi4 1.11's DLPNO, with MP2's correction to the basis limit and ωB97M-V's solvation. The separate reactants are the cluster alone, and the etchant with its waters, each at 1 mol/L but for water, which is pure.", "Against eight measured equilibria, ωB97M-V's net reactions are 28 kJ/mol (109%) too favourable for the four in which HF replaces a borate's OH, and 6 (47%) off on average for the rest."], "members": [{"member": "SiH₂(OH)–SiH₃", "ωB97M-V": -540.4, "PBE0-D3(BJ)": -511.4, "r²SCAN-D4": -519.3, "LC-ωPBE-D3(BJ)": -529.2, "CCSD(T)": -547.4, "ωB97M-V in C-PCM": -540.6}, {"member": "SiH₂(OH)–SiH₂SiH₃", "ωB97M-V": -526.7, "PBE0-D3(BJ)": -497.2, "r²SCAN-D4": -504.4, "LC-ωPBE-D3(BJ)": -516.0, "CCSD(T)": -532.9, "ωB97M-V in C-PCM": -527.2}, {"member": "SiH₂(OH)–SiH(SiH₃)₂", "ωB97M-V": -514.6, "PBE0-D3(BJ)": -485.3, "r²SCAN-D4": -492.4, "LC-ωPBE-D3(BJ)": -504.2, "CCSD(T)": -520.0, "ωB97M-V in C-PCM": -514.8}, {"member": "SiH₂(OH)–Si(SiH₃)₃", "ωB97M-V": -501.6, "PBE0-D3(BJ)": -473.3, "r²SCAN-D4": -480.5, "LC-ωPBE-D3(BJ)": -491.3, "CCSD(T)": -506.2, "ωB97M-V in C-PCM": -501.6}, {"member": "SiH₂(OH)–Si(SiH₃)₂GeH₃", "ωB97M-V": -502.3, "PBE0-D3(BJ)": -472.5, "r²SCAN-D4": -480.0, "LC-ωPBE-D3(BJ)": -491.4, "CCSD(T)": -507.3, "ωB97M-V in C-PCM": -502.8}, {"member": "SiH₂(OH)–Si(SiH₃)(GeH₃)₂", "ωB97M-V": -505.2, "PBE0-D3(BJ)": -475.4, "r²SCAN-D4": -482.8, "LC-ωPBE-D3(BJ)": -494.2, "CCSD(T)": -510.6, "ωB97M-V in C-PCM": -503.7}, {"member": "SiH₂(OH)–Si(GeH₃)₃", "ωB97M-V": -507.0, "PBE0-D3(BJ)": -477.1, "r²SCAN-D4": -484.8, "LC-ωPBE-D3(BJ)": -496.0, "CCSD(T)": -512.5, "ωB97M-V in C-PCM": -505.3}, {"member": "SiH₂(OH)–Ge(SiH₃)₃", "ωB97M-V": -436.3, "PBE0-D3(BJ)": -411.6, "r²SCAN-D4": -416.7, "LC-ωPBE-D3(BJ)": -428.4, "CCSD(T)": -438.0, "ωB97M-V in C-PCM": -434.0}, {"member": "SiH₂(OH)–Ge(GeH₃)₃", "ωB97M-V": -443.7, "PBE0-D3(BJ)": -418.8, "r²SCAN-D4": -424.9, "LC-ωPBE-D3(BJ)": -436.0, "ωB97M-V in C-PCM": -438.1}], "agreement": {"margin": 4.0, "all methods": {"on_each_member's_sign": {"agree": 9, "disagree": 0}, "on_each_pair's_order": {"agree": 30, "disagree": 0, "too_close_to_tell": 6}}, "PBE0-D3(BJ) against ωB97M-V": {"on_each_member's_sign": {"agree": 9, "disagree": 0}, "on_each_pair's_order": {"agree": 31, "disagree": 0, "too_close_to_tell": 5}, "mean_difference": 28.4, "mean_absolute_difference_as_percent_of_the_mean_size": 5.7, "mean_absolute_difference_in_changes_between_members_as_percent_of_their_mean_size": 5.6}, "r²SCAN-D4 against ωB97M-V": {"on_each_member's_sign": {"agree": 9, "disagree": 0}, "on_each_pair's_order": {"agree": 32, "disagree": 0, "too_close_to_tell": 4}, "mean_difference": 21.3, "mean_absolute_difference_as_percent_of_the_mean_size": 4.3, "mean_absolute_difference_in_changes_between_members_as_percent_of_their_mean_size": 3.7}, "LC-ωPBE-D3(BJ) against ωB97M-V": {"on_each_member's_sign": {"agree": 9, "disagree": 0}, "on_each_pair's_order": {"agree": 32, "disagree": 0, "too_close_to_tell": 4}, "mean_difference": 10.1, "mean_absolute_difference_as_percent_of_the_mean_size": 2.0, "mean_absolute_difference_in_changes_between_members_as_percent_of_their_mean_size": 3.6}, "ωB97M-V in C-PCM against ωB97M-V": {"on_each_member's_sign": {"agree": 9, "disagree": 0}, "on_each_pair's_order": {"agree": 30, "disagree": 0, "too_close_to_tell": 6}, "mean_difference": 1.08, "mean_absolute_difference_as_percent_of_the_mean_size": 0.3, "mean_absolute_difference_in_changes_between_members_as_percent_of_their_mean_size": 5.5}, "CCSD(T) against ωB97M-V": {"on_each_member's_sign": {"agree": 8, "disagree": 0}, "on_each_pair's_order": {"agree": 24, "disagree": 0, "too_close_to_tell": 4}, "mean_difference": -5.1, "mean_absolute_difference_as_percent_of_the_mean_size": 1.0, "mean_absolute_difference_in_changes_between_members_as_percent_of_their_mean_size": 5.2}}}]}